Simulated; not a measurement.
{"formula": "Nb8Fe2PdSb4", "space_group": "I-42m", "property": "magnetic moments under pressure", "method": {"name": "r²SCAN, from cells of slightly less and more volume with the shape and atoms relaxed, at 0 K", "program": "dft", "known_error": "In our tests of r²SCAN on three strongly magnetic metals, the net moment's fall with pressure was within 12% of the measured one in two of them, but three times too small in YFe₂, and in 29 crystals whose d ln m/d ln V was 1 or more, another meta-GGA found no magnetic order in half, and typically differed by a factor of two in the rest."}, "notes": ["The values leave out spin–orbit coupling.", "The remaining notes are on the crystal's structure and ground state.", "r²SCAN puts the magnetic metals Cr, Fe and Co too low in energy beside many of their compounds, so one that has been made can seem unstable, most of all where that element is among its competing phases.", "r²SCAN can give a metal moments that are too large, or that the real one lacks, and can choose the wrong order."], "caution": "The crystal's structure or ground state is in some doubt; see the notes after the results.", "structure": {"cell": {"a": 10.552, "c": 4.961}, "sites": [["Nb", "16j", 0.0819, 0.2944, 0.2432], ["Fe", "4c", 0, 0.5, 0], ["Pd", "2a", 0, 0, 0], ["Sb", "8i", 0.1508, 0.1508, 0.7255]], "relaxed_in": "r²SCAN", "starting_structure": "a calculated one from the Alexandria database"}, "values": {"log_moment_slope_with_log_volume": 1.24, "hydrostatic_bulk_modulus_GPa": 150}, "ground_state": {"method": "r²SCAN", "program": "dft", "energy_above_hull_meV_per_atom": 56, "magnetic_order": "antiferromagnetic"}, "notes_on_the_results": {"notes": ["With 2% less and more volume (steps of 0.02 in ln V), and the shape and atoms relaxed, in the same magnetic order, the pressure changes by +3.14 and −2.86 GPa, which is a bulk modulus of 150 GPa. Each 1% of volume changes a by 0.35% and c by 0.29%.", "The integral of the spin density's size, which is 0.45 μB per atom, changes by −2.56% when squeezed and by +2.39% when stretched, so d ln m/d ln V is 1.24.", "The remaining notes are on the crystal's structure and ground state.", "Against the structure on which the magnetic orders were first compared, the lowest one's relaxation strains the crystal by up to 1.4%."]}, "run_times": {"this_property": ["r²SCAN relaxation in a fixed cell, 5 runs (15 atoms, 320 k-points, spin-polarised): from 29 s (2 steps) to 73 s (1 step) on 16 vCPUs, summing to 3.9 min."]}}